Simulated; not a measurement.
{"formula": "MgV2O6", "space_group": "C2/c", "property": "Seebeck coefficient against doping and temperature", "of": {"carriers": "holes"}, "method": {"name": "Boltzmann equation at a constant relaxation time, on HSE06's bands with spin–orbit coupling", "program": "The DFT code and BoltzTraP2 26.3.1", "known_error": "In our only tests with gaps over 1 eV in r²SCAN, on three oxides and TiCoSb, whose gaps reach 2.2 eV, it fell short of all 14 measured coefficients, typically by a third. Our tests had bands that were fitted to HSE06's levels at fewer k-points."}, "notes": ["Each mass is that of one parabolic band with as many holes and the same conductivity or Seebeck coefficient.", "The values without an axis are for grains of all orientations side by side. In so low a symmetry the axes are the conductivity's principal ones, which are found anew at each doping and temperature.", "While one sign of carrier conducts, the coefficient depends on how the relaxation time changes with energy, and not on its length. The second set of values has scattering in proportion to the density of states, which in doped crystals missed measurements by more, nearly always falling short, and sometimes had the wrong sign.", "Doping only moves the Fermi level in the static crystal's bands, which is crude at 10²¹ per cm³. Phonon drag and polarons are left out, and whether the crystal can be so doped or so heated isn't calculated.", "The remaining notes are on the crystal's structure and ground state.", "In our tests on thirteen oxides of pentavalent V, the gap in r²SCAN was from 13% narrower than the measured one to 30% wider, and more often wider."], "caution": "Some of these results are doubtful; see the notes after them.", "structure": {"cell": {"a": 10.004, "b": 8.972, "c": 5.789, "beta": 110.86}, "sites": [["Mg", "4e", 0, 0.0859, 0.25], ["V", "8f", 0.2037, 0.4102, 0.2461], ["O", "8f", 0.117, 0.0781, 0.6381], ["O", "8f", 0.1387, 0.4915, 0.9492], ["O", "8f", 0.1484, 0.2371, 0.2272]], "relaxed_in": "r²SCAN", "starting_structure": "a guess, made by putting other elements into another crystal's structure, and relaxing or resizing it with learned potentials"}, "values": {"net_doping_per_cm3": [1e+18, 1e+19, 1e+20, 1e+21], "seebeck_coefficient_microvolt_per_K": {"300 K": [675, 477, 282, 114], "600 K": [772, 574, 376, 188], "900 K": [829, 631, 433, 239]}, "seebeck_coefficient_with_scattering_by_density_of_states_microvolt_per_K": {"300 K": [615, 417, 221, 44], "600 K": [704, 506, 308, 117], "900 K": [764, 565, 367, 173]}, "seebeck_coefficient_by_axis_microvolt_per_K": {"best conducting": {"300 K": [669, 471, 276, 103], "600 K": [761, 563, 365, 176], "900 K": [813, 615, 417, 222]}, "second": {"300 K": [676, 478, 284, 118], "600 K": [769, 571, 373, 183], "900 K": [820, 621, 423, 228]}, "third": {"300 K": [725, 527, 334, 170], "600 K": [847, 648, 451, 261], "900 K": [915, 717, 519, 325]}}, "conductivity_over_relaxation_time_1e18_per_ohm_m_s": {"300 K": [0.0096, 0.096, 0.94, 7.7], "600 K": [0.0058, 0.058, 0.57, 5.0], "900 K": [0.0038, 0.038, 0.38, 3.5]}, "conductivity_over_relaxation_time_by_axis_1e18_per_ohm_m_s": {"best conducting": {"300 K": [0.015, 0.15, 1.4, 11], "600 K": [0.0083, 0.082, 0.81, 6.8], "900 K": [0.0051, 0.051, 0.5, 4.5]}, "second": {"300 K": [0.013, 0.13, 1.2, 10], "600 K": [0.0077, 0.077, 0.75, 6.5], "900 K": [0.0049, 0.049, 0.48, 4.4]}, "third": {"300 K": [0.0015, 0.015, 0.16, 1.7], "600 K": [0.0016, 0.016, 0.16, 1.6], "900 K": [0.0015, 0.015, 0.15, 1.5]}}, "fermi_level_below_the_valence_band_top_eV": {"300 K": [-0.14, -0.08, -0.02, 0.07], "600 K": [-0.35, -0.23, -0.11, 0.02], "900 K": [-0.59, -0.42, -0.24, -0.05]}, "conductivity_mass_in_electron_masses": {"300 K": [2.9, 2.9, 3.0, 3.7], "600 K": [4.8, 4.8, 4.9, 5.7], "900 K": [7.4, 7.4, 7.4, 8.1]}, "seebeck_mass_in_electron_masses": {"300 K": [4.1, 4.1, 4.1, 4.2], "600 K": [4.3, 4.3, 4.3, 4.3], "900 K": [4.5, 4.5, 4.5, 4.5]}, "highest_power_factor_over_relaxation_time_1e10_W_per_m_K2_s": {"300 K": 11, "600 K": 18, "900 K": 20}, "doping_at_that_power_factor_per_cm3": {"300 K": 5e+20, "600 K": 1e+21, "900 K": 1e+21}, "seebeck_coefficient_at_that_power_factor_microvolt_per_K": {"300 K": 156, "600 K": 188, "900 K": 239}, "gap_of_these_bands_eV": 4.44}, "ground_state": {"method": "r²SCAN", "program": "dft", "energy_above_hull_meV_per_atom": 0, "magnetic_order": "none"}, "notes_on_the_results": {"notes": ["HSE06's levels were calculated at every k-point. A rough fit to them, from r²SCAN's bands, served only to choose the first of those k-points.", "The bands have a gap of 4.44 eV, against a gap of 3.24 eV in r²SCAN with spin–orbit coupling.", "Within 0.3 eV of their top, the valence bands have maxima at Γ (one valley), at Γ (one valley, 0.08 eV lower), at a point near k = (0.5, 0, −0.42) (2 valleys, 0.24 eV lower), at a point near k = (0.02, 0.32, 0) (one valley, 0.25 eV lower) and further off at other points. Here k is in the reciprocal axes of the conventional cell. Valleys with a barrier of under 15 meV between them count as one. Where two bands cross, the interpolation can make the crossing look like a valley.", "The sums count the calculated bands' states within 1.2 eV of the band edges, with BoltzTraP2's limit on the Fermi function's argument (fd._FD_XMAX) set to 60. For the second set, our script finds the mean squared velocity at each energy in bins of 0.005 meV, on up to eight randomly shifted k-meshes.", "BoltzTraP2 interpolated the bands from 188 k-points that symmetry leaves distinct, and misses further points near the edges by about 1 meV. As a check, the sums were repeated with those further points in the interpolation, with other random shifts. That changes the given tables of Seebeck coefficients and conductivities by 1% or less, with a coefficient's size taken as at least 86 μV/K and at most 500.", "The highest power factor is sought among the dopings of 10¹⁷ to 10²¹ per cm³ that give the coefficient the carriers' own sign, and leave the Fermi level within 0.5 eV of the gap. At 600 and 900 K it is still rising at one of those limits."]}, "run_times": {"this_property": ["r²SCAN+SOC single point with band energies, 7 runs (18 atoms, 36 k-points): from 10 s (bands at 5 k-points) to 30 s (bands at 64 k-points) on 16 vCPUs (AMD EPYC), summing to 2.3 min.", "Gaussian-process model of a hybrid's correction to the bands, 3 runs: 2 s each on 4 vCPUs (AMD EPYC), summing to 6 s.", "HSE06+SOC single point with band energies, 2 runs (18 atoms, 18 k-points, light settings): 77 s (bands at 12 k-points) and 2.0 min (bands at 18 k-points) on 16 vCPUs (AMD EPYC).", "HSE06+SOC single point with band energies, 4 runs (18 atoms, 18 k-points, light settings): from 99 s (bands at 5 k-points) to 28 min (bands at 73 k-points) on 16 vCPUs (Intel Xeon), summing to 62 min.", "BoltzTraP2, band interpolation and Boltzmann transport, 2 runs (18 atoms, 17 bands): 26 s (188 irreducible k-points) and 27 s (224 irreducible k-points) on 4 vCPUs (AMD EPYC).", "BoltzTraP2, band interpolation and search for valleys (18 atoms, 17 bands, 188 irreducible k-points): 4 s on 4 vCPUs (AMD EPYC).", "Together these used 18 vCPU-hours."]}}